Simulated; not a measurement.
{"material": "amorphous C₇₆H₂₄ at 2.646 g/cm³", "family": "covalent amorphous films", "design": {"base": "C", "second": "H", "second_percent": 24, "third": null, "third_percent": 0, "fourth": null, "fourth_percent": 0, "packing": 90}, "nominal_atomic_percent": {"C": 76.0, "H": 24.0}, "method": "One cell of this glass, which learned potentials quenched from the melt and DFT then relaxed. One cell's values scatter about the glass's. Springs hindered gas molecules from forming while it was hot, and where there is Si they also hinder any O from bonding to C or H. The density is an input. So fast a quench leaves far more dangling bonds than a real film has, and the composition may really crystallise or unmix. VASP then calculated the cells in r²SCAN+rVV10 at one k-point, without spin. A cell counts as relaxed if no force is over 0.15 eV/Å. A learned potential proposes how the ions follow a strain or a field, and directions in which it slides are pinned. That can leave one cell's modulus a fifth too high. The moduli are Voigt's averages, an upper bound. Neighbours are counted within 0.4 Å of the sum of their covalent radii but not across four-membered rings, and their means are over the atoms other than hydrogen. The mean bond length averages each kind of bond's median, and leaves out bonds to hydrogen. The formation energy is from the elements' crystals and molecules, whose runs had their own cutoff and k-meshes, with no correction. The electrons' responses are plain r²SCAN's. The spectrum is of independent electrons on a finer mesh, with the empty bands raised by HSE06's shift. The index is at 633 nm, from ε∞ in a finite field, with that spectrum's dispersion. A defect's absorption can pull a cell's index below √ε∞.", "check_against_measurements": {"summary": "Against measurements on deposited films, at their measured densities, this method's mean error, and its root-mean-square error in a change, were: Young's modulus 15% high and 31% (9 cases, and 4 with no value); index 31% high and 76% (10 cases, and 7 with no value); dielectric constant κ 4% low and 23% (13 cases, and 1 with no value). Over amorphous materials of all sorts, they were 1% high and 2% for 50 bond lengths, and 1% high and 13% for 53 coordination numbers. The index did no better than predicting no change. No formation energy or thermal conductivity was compared.", "properties": {"Young's modulus": {"bar": "missed, with an error in a change of 31%, against a bar of 22% and 143% for predicting no change", "least_change_taken_as_resolved": "37%"}, "dielectric constant κ": {"bar": "missed, with an error in a change of 23%, against a bar of 15% and 40% for predicting no change", "least_change_taken_as_resolved": "27%"}, "mean bond length": {"bar": "missed, with an error in a change of 2.7% among films, against a bar of 2% and 22% for predicting no change", "least_change_taken_as_resolved": "4%"}, "mean coordination number": {"bar": "missed, with an error in a change of 13% (15% among films), against a bar of 10% and 69% for predicting no change", "least_change_taken_as_resolved": "17%"}}, "failed": {"refractive index": "an error in a change of 76%, against a bar of 3.5% and 18% for predicting no change"}}, "atoms_in_the_cell": {"C": 90, "H": 28}, "density_g_per_cm3": 2.646, "youngs_modulus_gpa": 446.681, "mean_coordination": 3.511, "mean_bond_length_angstrom": 1.484, "formation_energy_ev_per_atom": 0.416, "pressure_gpa": 19.516, "bulk_modulus_gpa": 278.463, "shear_modulus_gpa": 181.187, "failures": [], "structure_from_the_learned_potential": {"cubic_cell_side_angstrom": 8.863, "positions_angstrom": {"C": [[5.777, 5.219, 5.156], [5.573, 7.418, 7.562], [5.44, 5.147, 2.921], [5.422, 8.44, 5.115], [1.427, 3.688, 4.159], [6.729, 4.174, 0.268], [4.942, 0.934, 5.083], [0.941, 0.345, 7.471], [2.472, 0.732, 5.794], [8.617, 7.771, 3.563], [6.243, 8.23, 6.459], [0.37, 6.064, 6.086], [1.861, 5.057, 4.571], [1.675, 7.571, 4.667], [2.306, 0.97, 7.308], [5.435, 4.872, 8.729], [6.655, 6.694, 1.559], [0.012, 6.315, 3.607], [3.109, 6.48, 0.386], [1.669, 8.076, 2.116], [7.876, 5.825, 6.156], [4.152, 5.404, 2.397], [7.84, 7.035, 0.919], [3.155, 7.846, 2.409], [3.213, 7.181, 8.12], [5.381, 7.418, 1.337], [4.473, 1.6, 8.082], [0.287, 3.466, 0.629], [5.429, 8.058, 0.013], [4.242, 8.13, 7.994], [4.437, 2.44, 1.452], [0.74, 1.935, 2.768], [5.827, 1.575, 7.681], [0.21, 4.356, 8.439], [0.501, 8.627, 8.649], [4.986, 5.332, 6.389], [1.283, 6.145, 7.11], [8.106, 3.191, 4.95], [2.283, 1.898, 2.845], [5.441, 4.372, 4.141], [8.24, 2.294, 0.723], [6.036, 8.146, 3.678], [8.184, 7.877, 8.731], [7.579, 0.649, 2.395], [0.776, 2.868, 5.286], [0.156, 0.55, 6.161], [3.601, 5.983, 6.027], [1.115, 8.394, 3.513], [3.959, 6.725, 1.609], [6.563, 0.715, 6.965], [1.081, 0.25, 1.074], [2.56, 6.923, 6.828], [3.969, 0.185, 2.332], [8.792, 1.254, 1.739], [2.303, 8.063, 5.738], [6.634, 5.741, 2.591], [3.098, 4.494, 2.53], [5.051, 3.036, 4.284], [3.519, 1.428, 2.134], [1.266, 1.017, 3.779], [2.698, 3.17, 3.557], [5.872, 2.011, 4.74], [2.856, 4.835, 5.58], [5.778, 5.877, 7.542], [0.966, 6.229, 4.761], [7.726, 1.327, 6.333], [5.871, 2.093, 1.428], [7.991, 3.855, 3.594], [3.648, 0.581, 7.836], [3.67, 1.339, 5.136], [0.472, 3.418, 3.04], [7.49, 8.474, 3.362], [4.314, 4.029, 8.193], [7.677, 4.379, 7.978], [6.303, 0.897, 1.992], [2.105, 5.506, 0.479], [6.84, 2.847, 0.882], [4.606, 3.908, 6.733], [2.036, 4.699, 1.615], [1.143, 1.348, 5.231], [7.2, 2.067, 5.141], [0.918, 3.902, 1.749], [7.037, 5.91, 4.936], [7.211, 5.565, 7.31], [3.649, 2.755, 4.662], [1.149, 5.392, 8.304], [5.381, 8.686, 2.371], [3.49, 3.688, 5.809], [7.697, 5.409, 3.632], [3.956, 2.731, 8.861]], "H": [[4.383, 3.372, 1.978], [3.424, 4.633, 8.222], [2.872, 2.685, 0.059], [8.776, 8.454, 5.714], [5.436, 3.26, 6.524], [1.002, 3.302, 6.259], [7.198, 7.788, 6.223], [8.677, 6.521, 1.355], [1.303, 7.122, 1.794], [6.941, 6.959, 4.773], [7.189, 3.391, 3.034], [6.332, 2.497, 7.846], [5.075, 5.351, 0.739], [1.86, 0.951, 0.799], [5.975, 0.107, 0.108], [2.463, 5.427, 3.744], [4.558, 7.802, 5.165], [7.19, 4.81, 1.014], [8.053, 2.154, 6.972], [2.222, 2.049, 7.436], [5.835, 7.098, 3.605], [0.629, 6.067, 2.747], [7.843, 3.947, 5.693], [7.5, 3.578, 7.25], [3.803, 6.521, 5.107], [7.558, 7.943, 7.887], [3.183, 7.475, 3.436], [8.242, 1.789, 8.618]]}}, "structure_relaxed_by_dft": {"cubic_cell_side_angstrom": 8.863, "positions_angstrom": {"C": [[5.748, 5.256, 5.161], [5.563, 7.421, 7.559], [5.467, 5.102, 2.904], [5.428, 8.432, 5.123], [1.431, 3.685, 4.155], [6.744, 4.166, 0.252], [4.928, 0.923, 5.058], [0.927, 0.347, 7.472], [2.468, 0.742, 5.803], [8.615, 7.774, 3.581], [6.247, 8.236, 6.463], [0.375, 6.044, 6.081], [1.868, 5.061, 4.561], [1.678, 7.573, 4.675], [2.284, 0.996, 7.313], [5.458, 4.88, 8.731], [6.647, 6.696, 1.556], [0.012, 6.316, 3.616], [3.124, 6.477, 0.391], [1.684, 8.066, 2.127], [7.865, 5.818, 6.134], [4.164, 5.376, 2.398], [7.837, 7.02, 0.922], [3.174, 7.826, 2.437], [3.204, 7.187, 8.13], [5.378, 7.42, 1.339], [4.45, 1.625, 8.078], [0.291, 3.452, 0.62], [5.395, 8.06, 0.014], [4.227, 8.141, 7.995], [4.429, 2.432, 1.447], [0.748, 1.928, 2.75], [5.81, 1.587, 7.669], [0.235, 4.341, 8.425], [0.531, 8.579, 8.636], [4.988, 5.33, 6.41], [1.281, 6.14, 7.102], [8.104, 3.153, 4.923], [2.281, 1.875, 2.857], [5.426, 4.403, 4.16], [8.247, 2.281, 0.7], [6.027, 8.14, 3.681], [8.168, 7.885, 8.756], [7.581, 0.635, 2.373], [0.774, 2.862, 5.284], [0.149, 0.543, 6.172], [3.599, 6.005, 6.039], [1.112, 8.391, 3.513], [3.974, 6.721, 1.622], [6.567, 0.714, 6.982], [1.098, 0.224, 1.066], [2.555, 6.928, 6.832], [3.978, 0.179, 2.354], [8.792, 1.245, 1.722], [2.297, 8.065, 5.751], [6.643, 5.722, 2.578], [3.106, 4.477, 2.537], [5.039, 3.04, 4.312], [3.523, 1.418, 2.133], [1.257, 1.009, 3.78], [2.707, 3.155, 3.562], [5.868, 1.996, 4.706], [2.857, 4.847, 5.59], [5.79, 5.88, 7.551], [0.971, 6.225, 4.76], [7.714, 1.328, 6.32], [5.869, 2.075, 1.386], [7.997, 3.85, 3.582], [3.628, 0.605, 7.843], [3.657, 1.337, 5.146], [0.477, 3.412, 3.032], [7.486, 8.473, 3.356], [4.32, 4.044, 8.218], [7.698, 4.363, 7.947], [6.302, 0.89, 1.979], [2.113, 5.493, 0.478], [6.835, 2.833, 0.845], [4.606, 3.922, 6.758], [2.027, 4.704, 1.62], [1.136, 1.333, 5.236], [7.227, 1.996, 5.08], [0.918, 3.894, 1.74], [7.031, 5.936, 4.92], [7.224, 5.584, 7.306], [3.64, 2.753, 4.697], [1.163, 5.382, 8.308], [5.383, 8.7, 2.387], [3.484, 3.697, 5.824], [7.702, 5.404, 3.631], [3.937, 2.748, 0.008]], "H": [[4.4, 3.36, 1.983], [3.443, 4.665, 8.243], [2.849, 2.716, 0.054], [8.74, 8.449, 5.724], [5.431, 3.268, 6.54], [0.992, 3.286, 6.268], [7.207, 7.779, 6.253], [8.677, 6.48, 1.328], [1.313, 7.111, 1.805], [6.97, 6.986, 4.76], [7.196, 3.391, 3.006], [6.303, 2.523, 7.785], [5.13, 5.375, 0.744], [1.878, 0.933, 0.797], [5.91, 0.131, 0.089], [2.459, 5.46, 3.741], [4.569, 7.778, 5.188], [7.208, 4.779, 1.023], [8.02, 2.174, 6.937], [2.193, 2.081, 7.437], [5.823, 7.096, 3.596], [0.624, 6.077, 2.751], [7.786, 3.876, 5.685], [7.524, 3.545, 7.235], [3.801, 6.526, 5.105], [7.432, 8.205, 8.063], [3.19, 7.442, 3.465], [8.243, 1.771, 8.596]]}}, "run_times": ["melt and quenches on learned NEPs in LAMMPS, and an anneal on PET-MAD-S 1.6, 6 runs (117 to 123 atoms): 5,753 to 7,271 s each on 4 vCPUs (AMD EPYC).", "r²SCAN+rVV10 relaxation in VASP, 6 runs (117 to 123 atoms): 245 to 1,167 s each on 16 vCPUs (AMD EPYC).", "r²SCAN response to a field in VASP, 4 runs (117 atoms): 680 to 1,398 s each on 16 vCPUs (AMD EPYC, Intel Xeon).", "r²SCAN+rVV10 force constants in VASP, 4 runs (117 atoms): 346 to 723 s each on 16 vCPUs (AMD EPYC).", "r²SCAN+rVV10 elastic constants in VASP, 6 runs (117 to 123 atoms): 451 to 778 s each on 16 vCPUs (AMD EPYC, Intel Xeon).", "HSE06 levels in VASP, 4 runs (117 atoms): 43 to 87 s each on 16 vCPUs (AMD EPYC, Intel Xeon).", "r²SCAN optical spectrum in VASP, 4 runs (117 atoms): 279 to 409 s each on 16 vCPUs (AMD EPYC)."]}